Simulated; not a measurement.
{"material": "amorphous La₄₉Hf₃₂Al₁₉ oxide", "family": "amorphous high-κ oxides", "design": {"base": "La", "second": "Al", "second_percent": 19, "third": "Hf", "third_percent": 32, "fourth": null, "fourth_percent": 0, "nitrogen": 0}, "nominal_atomic_percent": {"Al": 7.14, "Hf": 12.03, "La": 18.42, "O": 62.41}, "method": "One cell of this glass, which learned potentials quenched from the melt and DFT then relaxed. One cell's values scatter about the glass's. Springs kept the hot anions from pairing. So fast a quench leaves more disorder than a real glass has, and the composition may really crystallise or unmix. VASP then calculated the cells in r²SCAN+rVV10 at one k-point, without spin. A cell counts as relaxed if no force is over 0.15 eV/Å. A learned potential proposes how the ions follow a strain or a field, and directions in which it slides are pinned. That can leave one cell's modulus a fifth too high. The moduli are Voigt's averages, an upper bound. Neighbours are counted within 1.32 times the cation's usual distance to its three nearest anions, and their means are over the cations. The mean bond length averages each kind of bond's median. The formation energy is from the elements' crystals and molecules, whose runs had their own cutoff and k-meshes, with no correction. The electrons' responses are plain r²SCAN's. The spectrum is of independent electrons on a finer mesh, with the empty bands raised by HSE06's shift. Tauc's line is fitted where α is 30,000 to 200,000 per cm, and no gap is given where it ends well below the cells' lowest transitions. The index is at 633 nm, from ε∞ in a finite field, with that spectrum's dispersion.", "check_against_measurements": {"summary": "Against measurements on dense films and bulk glasses of oxides and oxynitrides, this method's mean error, and its root-mean-square error in a change, were: density 1% low and 5% (45 cases); Young's modulus 18% low and 21% (29 cases); index 1% high and 3% (34 cases); dielectric constant κ 3% low and 37% (76 cases); Tauc gap 13% low and 23% (31 cases, and 1 with no value). Over amorphous materials of all sorts, they were 1% high and 2% for 50 bond lengths, and 1% high and 13% for 53 coordination numbers. No formation energy or thermal conductivity was compared.", "properties": {"density": {"bar": "met", "least_change_taken_as_resolved": "12%"}, "Young's modulus": {"bar": "missed, with an error in a change of 21% (23% among films), against a bar of 11% and 64% for predicting no change", "least_change_taken_as_resolved": "26%"}, "refractive index": {"bar": "missed, with an error in a change of 4.1% among films, against a bar of 3.5% and 19% for predicting no change", "least_change_taken_as_resolved": "7%"}, "dielectric constant κ": {"bar": "missed, with an error in a change of 37% (45% among films), against a bar of 15% and 90% for predicting no change", "least_change_taken_as_resolved": "57%"}, "Tauc gap": {"bar": "missed, with an error in a change of 23%, against a bar of 9% and 39% for predicting no change", "least_change_taken_as_resolved": "26%"}, "mean bond length": {"bar": "missed, with an error in a change of 2.7% among films, against a bar of 2% and 22% for predicting no change", "least_change_taken_as_resolved": "4%"}, "mean coordination number": {"bar": "missed, with an error in a change of 13% (15% among films), against a bar of 10% and 69% for predicting no change", "least_change_taken_as_resolved": "17%"}}}, "known_limit": "In the comparison with measurements, five of nine films with much La or Zr had a calculated κ of 1.6 to 1.8 times the measured one, though two of LaLuO₃ had a third too little. So a rise in κ that comes from adding either may not be real.", "atoms_in_the_cell": {"Al": 7, "Hf": 12, "La": 17, "O": 60}, "density_g_per_cm3": 6.513, "youngs_modulus_gpa": 91.729, "mean_coordination": 6.083, "mean_bond_length_angstrom": 2.263, "formation_energy_ev_per_atom": -3.637, "bulk_modulus_gpa": 86.661, "shear_modulus_gpa": 34.652, "failures": [], "structure_from_the_learned_potential": {"cubic_cell_side_angstrom": 11.301, "positions_angstrom": {"Al": [[10.856, 1.334, 8.702], [5.18, 1.241, 3.673], [1.736, 10.866, 10.525], [2.885, 3.561, 7.045], [4.976, 5.942, 1.106], [4.574, 7.698, 3.128], [9.468, 8.456, 3.015]], "Hf": [[0.653, 3.899, 9.974], [9.877, 7.596, 7.315], [3.936, 0.797, 8.692], [10.432, 0.575, 0.22], [7.251, 7.132, 8.979], [6.989, 8.177, 0.694], [1.985, 5.845, 0.826], [7.959, 11.12, 2.087], [2.423, 0.871, 5.033], [4.819, 10.532, 1.169], [7.963, 5.954, 3.211], [10.976, 6.574, 4.552]], "La": [[5.538, 6.226, 6.433], [3.128, 4.234, 3.881], [10.928, 3.468, 6.2], [10.46, 3.241, 2.346], [10.601, 7.853, 10.76], [1.871, 6.445, 7.068], [8.364, 3.902, 8.815], [3.824, 8.092, 9.585], [4.621, 4.295, 9.767], [2.57, 2.045, 1.056], [6.581, 2.64, 0.995], [4.779, 9.739, 6.334], [1.08, 9.877, 7.325], [9.992, 11.204, 5.329], [7.411, 10.842, 9.723], [1.416, 9.664, 2.236], [7.531, 3.049, 4.72]], "O": [[9.11, 10.323, 0.607], [3.643, 4.852, 6.102], [4.712, 1.111, 1.984], [9.22, 6.48, 9.105], [3.883, 9.155, 2.396], [6.962, 0.912, 3.569], [9.833, 5.107, 3.675], [6.278, 6.543, 11.021], [1.986, 2.677, 5.834], [2.409, 3.956, 10.872], [6.536, 9.602, 2.116], [8.512, 3.06, 6.743], [11.215, 0.906, 7.069], [3.003, 8.532, 7.12], [6.541, 5.316, 8.408], [5.666, 8.218, 8.225], [10.622, 3.083, 8.611], [2.766, 10.35, 9.245], [0.921, 1.024, 9.856], [9.207, 10.134, 3.359], [8.689, 7.526, 1.684], [2.822, 10.821, 0.62], [9.985, 2.154, 4.431], [5.198, 2.863, 4.288], [10.327, 5.788, 6.445], [1.359, 7.728, 0.798], [6.751, 3.039, 10.115], [7.877, 7.54, 7.13], [6.056, 6.91, 2.257], [0.286, 10.055, 11.044], [9.48, 0.729, 9.604], [4.269, 0.069, 4.596], [4.023, 2.686, 7.988], [4.859, 7.852, 4.827], [1.02, 10.806, 4.74], [0.252, 7.967, 5.923], [3.71, 6.312, 11.192], [9.873, 9.655, 7.084], [8.985, 1.492, 1.459], [6.639, 0.269, 0.46], [0.337, 5.64, 10.814], [8.926, 7.435, 4.327], [6.912, 5.337, 4.721], [4.061, 1.532, 10.507], [3.792, 6.107, 8.446], [1.418, 4.392, 2.105], [5.61, 11.222, 8.227], [10.947, 2.79, 0.041], [1.586, 4.233, 8.062], [11.165, 8.028, 3.049], [5.437, 9.283, 11.01], [1.226, 5.393, 4.896], [7.999, 8.584, 10.269], [7.918, 4.13, 2.327], [3.622, 6.297, 2.466], [2.995, 0.149, 6.889], [0.256, 7.906, 8.623], [4.908, 4.202, 1.051], [2.541, 1.971, 3.368], [0.525, 0.688, 1.645]]}}, "structure_relaxed_by_dft": {"cubic_cell_side_angstrom": 11.295, "positions_angstrom": {"Al": [[10.844, 1.347, 8.684], [5.173, 1.223, 3.679], [1.739, 10.857, 10.511], [2.892, 3.575, 7.039], [4.974, 5.935, 1.108], [4.561, 7.7, 3.132], [9.465, 8.451, 3.021]], "Hf": [[0.643, 3.931, 9.958], [9.865, 7.586, 7.312], [3.936, 0.802, 8.679], [10.428, 0.573, 0.203], [7.251, 7.103, 9.006], [6.972, 8.172, 0.708], [1.99, 5.833, 0.834], [7.96, 11.117, 2.078], [2.427, 0.875, 5.028], [4.807, 10.534, 1.166], [7.975, 5.954, 3.202], [10.978, 6.58, 4.547]], "La": [[5.563, 6.238, 6.438], [3.15, 4.233, 3.884], [10.939, 3.48, 6.188], [10.457, 3.239, 2.333], [10.591, 7.85, 10.775], [1.876, 6.453, 7.053], [8.343, 3.878, 8.793], [3.825, 8.095, 9.587], [4.62, 4.291, 9.768], [2.554, 2.055, 1.051], [6.564, 2.632, 1.017], [4.769, 9.735, 6.337], [1.065, 9.88, 7.325], [9.976, 11.229, 5.299], [7.414, 10.823, 9.722], [1.416, 9.661, 2.235], [7.521, 3.055, 4.712]], "O": [[9.102, 10.313, 0.591], [3.649, 4.866, 6.101], [4.711, 1.107, 1.989], [9.202, 6.439, 9.11], [3.867, 9.15, 2.39], [6.959, 0.924, 3.546], [9.827, 5.092, 3.704], [6.277, 6.521, 11.022], [2.004, 2.689, 5.824], [2.397, 3.985, 10.856], [6.53, 9.605, 2.128], [8.503, 3.005, 6.734], [11.21, 0.913, 7.053], [2.995, 8.535, 7.127], [6.516, 5.299, 8.416], [5.684, 8.211, 8.23], [10.615, 3.094, 8.598], [2.778, 10.349, 9.236], [0.911, 0.997, 9.821], [9.21, 10.129, 3.343], [8.681, 7.522, 1.696], [2.823, 10.823, 0.608], [10.006, 2.165, 4.419], [5.19, 2.835, 4.319], [10.34, 5.791, 6.446], [1.375, 7.725, 0.786], [6.765, 3.039, 10.136], [7.862, 7.483, 7.132], [6.035, 6.923, 2.257], [0.286, 10.049, 11.028], [9.467, 0.745, 9.591], [4.264, 0.048, 4.594], [4.022, 2.698, 7.992], [4.85, 7.859, 4.831], [1.023, 10.8, 4.726], [0.252, 7.974, 5.919], [3.714, 6.323, 11.195], [9.842, 9.646, 7.057], [8.985, 1.496, 1.443], [6.635, 0.259, 0.461], [0.294, 5.636, 10.857], [8.933, 7.43, 4.336], [6.893, 5.33, 4.697], [4.057, 1.52, 10.507], [3.779, 6.104, 8.456], [1.428, 4.369, 2.109], [5.622, 11.231, 8.207], [10.982, 2.771, 0.022], [1.581, 4.234, 8.053], [11.162, 8.02, 3.038], [5.437, 9.266, 11.013], [1.239, 5.408, 4.885], [8.002, 8.561, 10.281], [7.929, 4.137, 2.318], [3.607, 6.295, 2.471], [2.989, 0.171, 6.89], [0.24, 7.908, 8.622], [4.87, 4.19, 1.077], [2.571, 1.968, 3.36], [0.529, 0.682, 1.631]]}}, "run_times": ["melt and quench on the learned potential PET-MAD-S 1.6 (with VASP's single points, to correct its pressure), 6 runs (96 to 101 atoms): 6,545 to 8,875 s each on 4 vCPUs (AMD EPYC).", "r²SCAN+rVV10 relaxation in VASP, 6 runs (96 to 101 atoms): 510 to 2,033 s each on 16 vCPUs (AMD EPYC, Intel Xeon).", "r²SCAN response to a field in VASP, 4 runs (101 atoms): 1,564 to 4,032 s each on 16 vCPUs (AMD EPYC, Intel Xeon).", "r²SCAN+rVV10 force constants in VASP, 4 runs (101 atoms): 1,406 to 2,608 s each on 16 vCPUs (AMD EPYC, Intel Xeon).", "r²SCAN+rVV10 elastic constants in VASP, 6 runs (96 to 101 atoms): 2,018 to 4,802 s each on 16 vCPUs (AMD EPYC).", "HSE06 levels in VASP, 4 runs (101 atoms): 333 to 442 s each on 16 vCPUs (AMD EPYC, Intel Xeon).", "r²SCAN optical spectrum in VASP, 4 runs (101 atoms): 1,280 to 1,526 s each on 16 vCPUs (AMD EPYC)."]}